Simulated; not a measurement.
{"formula": "Ba5Eu8Zn4O21", "space_group": "I4/m", "property": "electric field gradients and quadrupole couplings", "method": {"name": "r²SCAN", "program": "dft", "known_error": "In our tests on 74 crystals, none a known magnet or with a U, 83 quadrupole couplings lay typically 10% from the measured ones, but small ones can be far off, and in four salts with nearly degenerate d orbitals Fe's Mössbauer splittings were mostly 1.6 to 3 times too large."}, "notes": ["The gradients are for atoms at rest. Vzz is the tensor's principal value of largest size. A coupling is the size of eQVzz/h, for the isotope's tabulated quadrupole moment Q (Stone, IAEA, INDC(NDS)-0833, 2021). A site's number counts its element's sites in the structure's order.", "Spin–orbit coupling is left out, which can move the gradients at and beside Eu. In our tests it moved some heavy elements' by next to nothing, and Bi's in Bi₂Se₃ by over half.", "The gradients are those of the magnetic state, whose order, uneven filling of the orbitals or slight distortion can give a site a gradient or an asymmetry that the structure's symmetry forbids. Where it makes a site's atoms differ, the largest is given. An NQR line leaves out the hyperfine field of that order, which would split it.", "The remaining notes are on the crystal's structure and ground state.", "r²SCAN puts Eu's filled 4f levels too high, which narrows the gap of a compound of divalent Eu or closes it, and its volume can be 5% too small. It also binds trivalent Eu too weakly, by about 0.6 eV for each Eu atom beyond its usual error, in our test against measurement.", "Beside the open 4f shell of trivalent Ce, Eu or Yb, the gap in r²SCAN usually opens at the 4f levels, and was 4 to 8 times too narrow in our tests on five oxides.", "r²SCAN can choose the wrong magnetic order, or give one to a crystal that really has none."], "caution": "Some of these results are doubtful; see the notes after them.", "structure": {"cell": {"a": 13.973, "c": 5.773}, "sites": [["Ba", "2a", 0, 0, 0], ["Ba", "8h", 0.1381, 0.4683, 0], ["Eu", "8h", 0.1657, 0.7504, 0], ["Eu", "8h", 0.3572, 0.5886, 0], ["Zn", "8h", 0.0424, 0.2533, 0], ["O", "2b", 0, 0, 0.5], ["O", "8h", 0.0319, 0.6258, 0], ["O", "16i", 0.0455, 0.8207, 0.2463], ["O", "16i", 0.1463, 0.2605, 0.2444]], "relaxed_in": "r²SCAN", "starting_structure": "a measured one from the Crystallography Open Database"}, "values": {"sites": {"Ba1": {"Vzz_1e21_V_per_m2": -5.93, "asymmetry": 0.0, "isotope": "137Ba", "quadrupole_coupling_size_MHz": 33.8, "highest_NQR_line_MHz": 16.9}, "Ba2": {"Vzz_1e21_V_per_m2": 4.93, "asymmetry": 0.41, "isotope": "137Ba", "quadrupole_coupling_size_MHz": 28.1, "highest_NQR_line_MHz": 14.5}, "Eu1": {"Vzz_1e21_V_per_m2": null}, "Eu2": {"Vzz_1e21_V_per_m2": null}, "Zn": {"Vzz_1e21_V_per_m2": 3.49, "asymmetry": 0.38, "Vzz_axis": "at right angles to c", "isotope": "67Zn", "quadrupole_coupling_size_MHz": 10.3, "highest_NQR_line_MHz": 3.01}, "O1": {"Vzz_1e21_V_per_m2": 2.53, "asymmetry": 0.0, "isotope": "17O", "quadrupole_coupling_size_MHz": 1.56, "highest_NQR_line_MHz": 0.469}, "O2": {"Vzz_1e21_V_per_m2": 3.33, "asymmetry": 0.23, "isotope": "17O", "quadrupole_coupling_size_MHz": 2.06, "highest_NQR_line_MHz": 0.612}, "O3": {"Vzz_1e21_V_per_m2": 1.93, "asymmetry": 0.17, "isotope": "17O", "quadrupole_coupling_size_MHz": 1.19, "highest_NQR_line_MHz": 0.356}, "O4": {"Vzz_1e21_V_per_m2": 3.14, "asymmetry": 0.43, "isotope": "17O", "quadrupole_coupling_size_MHz": 1.95, "highest_NQR_line_MHz": 0.565}}}, "ground_state": {"method": "r²SCAN", "program": "dft", "energy_above_hull_meV_per_atom": 0, "magnetic_order": "ferromagnetic"}, "notes_on_the_results": {"notes": ["In 10²¹ V/m², Vzz comes out as +2.56 (asymmetry 0.83) at Eu1 and −9.82 (asymmetry 0.96) at Eu2. That isn't given as a value, since the f shell isn't half full, and this calculation can't be relied on for which of its orbitals are filled.", "Where the asymmetry is near 1, Vzz's sign and axis say little.", "The remaining notes are on the crystal's structure and ground state.", "Its Eu has a moment of about 6 μB, which marks it as trivalent, or nearly so. The real trivalent ion has no moment in its ground state, since its orbital moment, which is left out here, cancels its spin. r²SCAN also puts its one empty majority-spin 4f level at or just above the Fermi level, which closes any real gap or makes it far too narrow."]}, "run_times": {"this_property": ["r²SCAN single point with electric field gradients (38 atoms, 81 k-points, spin-polarised): 2.6 min on 16 vCPUs (AMD EPYC)."]}}